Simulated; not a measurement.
{"what": "The passage of one Cu atom through graphene with a six-atom hole (one ring) whose 6 rim atoms each carry one H.", "series": ["Metals through graphene with a six-atom hole (one ring) whose 6 rim atoms each carry one H (the metal changes)", "Cu through openings in graphene (the opening changes)", "Cu through sheets with a six-atom hole (one ring) whose 6 rim atoms each carry one H (the sheet changes)"], "method": "Plane-wave PAW DFT in our DFT code, with a smooth cutoff about 510 eV, Gaussian smearing of 0.05 eV, a dipole correction and a search for lower electronic states at each minimum and top. Structures, and every value that names no other method, are from r²SCAN+rVV10 on a shifted 2×2 k-mesh, at its own lattice constant. The values of HSE06+rVV10, rev-vdW-DF2, RPBE are single points at those structures, and not their own minima or saddles. HSE06's rVV10 has our DFT code's own fitted damping. RPBE has no dispersion. Each value under energies includes the change that r²SCAN+rVV10 gave on a shifted 4×4 k-mesh. The periodic cell is neutral, with one guest, and the sheet free-standing, with no substrate, metal film or field. Energies are static, with no zero-point or thermal terms, and with collinear spin and no spin–orbit coupling.", "search": "The learned potential PET-MAD-S 1.6 proposed the structures: it dropped the atom on up to ten spots of each face (or of one, where they're alike) and put it at 16 random places in the sheet, all within 3.4 Å of the defect's middle, and relaxed 9 ways through, of which 2 had their minima relaxed in DFT. The minima and tops given here were then relaxed in r²SCAN+rVV10, with every atom free and the cell fixed, the tops by a climbing elastic band. The atom was also dropped into the widest channel in r²SCAN+rVV10 itself. The path is the lowest over all those hops, which may be joined through copies by symmetry. Hops that looked far lower than the highest weren't climbed. No path was tried on which the atom stays behind in place of one of the sheet's, so a lower route may exist. The landings and the path were chosen on the coarser k-mesh. In choosing the deepest minimum, one more within 0.15 eV of the lowest was also compared on the finer one.", "lab_check": "The barriers are unchecked, as we found no measured one for a metal's passage through a known opening. Against related measurements, mostly on supported sheets or bulk crystals, r²SCAN+rVV10 missed two of our marks. Taking a top under the free atom's energy plus 0.3 eV as passable, it gave 4 of 5 reported outcomes (3 of them inferred with DFT's help), but not the only one that was blocked, Au at bilayer silica. For K on graphene it gave a binding 46% (0.46 eV) stronger, and a height just over 7% lower, than those on graphite, against marks of 25% and 7%. It met our marks on 6 bond lengths in graphene's holes (1.2% off on average; 4 are EXAFS fits of N-doped carbon powders) and on adatoms' sites and magnetism (5 of 6 right, but not Co's site).", "known_errors": "The search can miss a lower path or minimum. A second one, with other random starts and twice the effort, moved 5 of 58 random cases' barriers by over 0.1 eV: one down by 0.4 eV (53%), and four up by 8 to 14%. Another learned potential led DFT to a barrier over 0.1 eV lower in 2 of 27 (by 4 to 5%), and to such a deeper minimum in 1 of 28 (by 7% of its binding). Cells about twice as large moved 10 barriers by 0.05 eV on average (1.5% of their mean, but 45% of the smallest), and their binding energies by up to 7%, though the cases that depend most on the k-mesh weren't among them. In 4 cases VASP, on the same structures, differed by up to 0.02 eV in the barrier (at most 8%) and up to 0.13 eV in the binding energy (29% of that one).", "definitions": "A minimum counts if the guest has pulled none of the sheet's atoms from its place and lies within 4.2 Å of the defect's axis, or else only where no other was found. A landing is the lowest such one that an atom dropped from that side relaxed into, which can lie within the sheet, or at which the proposed paths stopped at over 0.5 Å from the middle on that side, if the way from there has the same top. A barrier is the path's top over that landing, so it leaves out the energy to get away again afterwards. The binding energy is the free atom's and the empty sheet's, less that of the deepest minimum that counts, which needn't lie on the path. A height is over the sheet's middle plane, as that lies about the atom. The solid metal is fcc Cu.", "doubts": ["Some of these results are doubtful; see the notes after them."], "empty_sheet": {"cell": "C66H6", "unstrained_lattice_constant_A": 2.455, "faces_are_alike": true, "widest_straight_channel_radius_to_the_nuclei_A": 1.82, "buckling_A": 0.02, "cell_moment_muB": {"r²SCAN+rVV10": 0.0, "HSE06+rVV10": 0.0, "rev-vdW-DF2": 0.0, "RPBE": 0.0}, "work_function_of_the_upper_face_eV": 4.26, "about": "This is the lowest form that was found from starts near the plain cut. One whose atoms have hopped to other sites could be lower.", "largest_move_as_the_opening_relaxed_A": 0.13}, "free_atom_moment_muB": {"r²SCAN+rVV10": 1.0, "HSE06+rVV10": 1.0, "rev-vdW-DF2": 1.0, "RPBE": 1.0}, "energies": {"barrier_from_above_eV": {"r²SCAN+rVV10": 0.95, "HSE06+rVV10": 1.15, "rev-vdW-DF2": 1.02, "RPBE": 1.11}, "binding_energy_eV": {"r²SCAN+rVV10": 0.89, "HSE06+rVV10": 0.56, "rev-vdW-DF2": 0.69, "RPBE": 0.25}, "top_over_the_free_atom_eV": {"r²SCAN+rVV10": 0.06, "HSE06+rVV10": 0.59, "rev-vdW-DF2": 0.32, "RPBE": 0.86}, "deepest_minimum_over_the_solid_metal_eV": {"r²SCAN+rVV10": 3.25}, "top_over_the_solid_metal_eV": {"r²SCAN+rVV10": 4.2}, "deepest_minimum_over_an_adatom_on_the_perfect_sheet_eV": {"r²SCAN+rVV10": -0.26, "HSE06+rVV10": -0.31, "rev-vdW-DF2": -0.31, "RPBE": -0.36}, "top_over_an_adatom_on_the_perfect_sheet_eV": {"r²SCAN+rVV10": 0.69, "HSE06+rVV10": 0.84, "rev-vdW-DF2": 0.71, "RPBE": 0.75}}, "agreement": {"barrier_from_above": "The 4 functionals span 0.20 eV (21% of r²SCAN+rVV10's value), and agree on the sign.", "binding_energy": "The 4 functionals span 0.64 eV (72% of r²SCAN+rVV10's value), and agree on the sign.", "top_over_the_free_atom": "The 4 functionals span 0.80 eV, and agree on the sign."}, "rates": {"about": "log₁₀ of the passages a second of an atom at the upper landing, by Arrhenius's law with an assumed, and not calculated, attempt frequency of 10¹³ per second. It leaves out getting away on the far side, and the atom's leaving by easier ways.", "at_100_C": {"r²SCAN+rVV10": 0.2, "HSE06+rVV10": -2.5, "rev-vdW-DF2": -0.8, "RPBE": -2.0, "spread_in_decades": 2.7}, "at_400_C": {"r²SCAN+rVV10": 5.9, "HSE06+rVV10": 4.4, "rev-vdW-DF2": 5.4, "RPBE": 4.7, "spread_in_decades": 1.5}}, "landing_from_above": {"height_A": 1.95, "nearest_neighbours_A": {"C": [1.98]}, "guest_hirshfeld_moment_muB": 0.57, "guest_bader_charge_e": 0.17, "largest_move_of_a_sheet_atom_A": 0.37, "cell_moment_muB": {"r²SCAN+rVV10": 1.0, "HSE06+rVV10": 1.0, "rev-vdW-DF2": 1.0, "RPBE": 1.0}, "work_function_of_the_upper_face_eV": 4.16}, "top_of_the_path": {"height_A": 0.13, "nearest_neighbours_A": {"H": [1.82], "C": [1.98, 2.02]}, "guest_hirshfeld_moment_muB": 0.15, "guest_bader_charge_e": 0.51, "largest_move_of_a_sheet_atom_A": 1.36, "cell_moment_muB": {"r²SCAN+rVV10": 0.0, "HSE06+rVV10": 1.0, "rev-vdW-DF2": 0.0, "RPBE": 0.0}, "about_the_moments": "On the finer k-mesh r²SCAN+rVV10 gives the cell 0.75 μB, so these moments, and the splitting of any levels, come partly from the coarser one.", "work_function_of_the_upper_face_eV": 3.86, "energy_of_bending_the_sheet_alone_eV": 1.85}, "path": {"about": "From above to below, in r²SCAN+rVV10, without the finer mesh. Energies count from the landing from above, and the images' include the smearing's entropy.", "steps": [{"minimum_eV": 0.0, "height_A": 1.95, "nearest_neighbours_A": {"C": [1.98]}}, {"hop": "climbed", "top_eV": 0.05, "images_height_A": [1.95, 1.92, 1.8, 1.7, 1.55], "images_eV": [0.0, 0.0, 0.03, 0.05, 0.03], "images_cell_moment_muB": [1.0, 1.0, 1.0, 1.0, 1.0]}, {"minimum_eV": 0.04, "height_A": 1.55, "nearest_neighbours_A": {"C": [2.16, 2.16, 2.32, 2.32]}}, {"hop": "climbed", "top_eV": 0.94, "images_height_A": [1.55, 1.92, 1.74, 1.05, 0.13, -0.43, -1.34, -1.87, -1.89, -1.55], "images_eV": [0.03, 0.0, 0.06, 0.53, 0.94, 0.93, 0.26, 0.02, 0.01, 0.03], "images_cell_moment_muB": [1.0, 1.0, 1.0, 1.0, 1.0, 1.0, 1.0, 1.0, 1.0, 1.0]}, {"minimum_eV": 0.04, "height_A": -1.55, "nearest_neighbours_A": {"C": [2.16, 2.16, 2.32, 2.32]}}, {"hop": "a copy of another by symmetry", "top_eV": 0.05, "images_height_A": [-1.55, -1.7, -1.8, -1.92, -1.95], "images_eV": [0.03, 0.05, 0.03, 0.0, 0.0], "images_cell_moment_muB": [1.0, 1.0, 1.0, 1.0, 1.0]}, {"minimum_eV": 0.0, "height_A": -1.95, "nearest_neighbours_A": {"C": [1.98]}}], "crosses_this_far_from_the_axis_A": 1.1, "higher_paths_tops_eV": [1.16]}, "structures": {"about": "Cartesian positions in Å, from r²SCAN+rVV10, of the guest and of 24 of the sheet's atoms about its way.", "cell": [[14.728, 0.0, 0.0], [-7.364, 12.755, 0.0], [0.0, 0.0, 14.0]], "empty": ["C -1.22 3.55 0.00", "C 0.00 2.89 -0.01", "C 2.47 -2.83 0.00", "C 2.51 -1.45 0.00", "C 2.51 1.45 -0.01", "C 3.69 0.72 0.00", "C 1.22 3.55 -0.01", "C 2.47 2.83 -0.01", "C 3.69 -0.72 0.00", "C -3.69 0.72 0.00", "C -2.47 -2.83 0.01", "C -1.22 -3.55 0.01", "C -3.69 -0.72 0.00", "C -2.51 -1.45 0.01", "C -2.50 1.45 0.00", "C -2.47 2.83 0.00", "C 0.00 -2.89 0.01", "C 1.22 -3.55 0.00", "H -1.57 -0.91 0.01", "H -1.57 0.91 0.00", "H 0.00 1.82 -0.01", "H 1.57 0.91 -0.01", "H 1.57 -0.91 0.00", "H 0.00 -1.82 0.01"], "landing_from_above": ["Cu -0.01 -2.38 1.96", "C -1.22 3.55 0.04", "C 0.00 2.89 0.07", "C 2.48 -2.84 -0.03", "C 2.51 -1.45 0.00", "C 2.51 1.45 0.03", "C 3.69 0.72 0.01", "C 1.22 3.55 0.04", "C 2.47 2.83 0.04", "C 3.69 -0.72 -0.01", "C -3.69 0.72 0.00", "C -2.48 -2.84 -0.04", "C -1.24 -3.56 0.00", "C -3.69 -0.72 -0.02", "C -2.51 -1.45 -0.01", "C -2.50 1.45 0.01", "C -2.47 2.83 0.03", "C 0.00 -2.85 0.03", "C 1.24 -3.55 0.00", "H -1.57 -0.91 0.05", "H -1.57 0.91 0.00", "H 0.00 1.82 0.11", "H 1.57 0.91 0.03", "H 1.57 -0.91 0.05", "H 0.00 -1.84 -0.36"], "top_of_the_path": ["Cu -0.53 -0.98 0.14", "C -1.21 3.56 0.08", "C 0.01 2.90 0.08", "C 2.48 -2.83 -0.19", "C 2.52 -1.44 -0.21", "C 2.51 1.46 -0.10", "C 3.69 0.73 -0.11", "C 1.22 3.56 0.02", "C 2.47 2.84 -0.03", "C 3.69 -0.71 -0.17", "C -3.69 0.73 0.18", "C -2.46 -2.86 0.12", "C -1.25 -3.55 -0.05", "C -3.68 -0.71 0.19", "C -2.48 -1.44 0.38", "C -2.51 1.45 0.13", "C -2.46 2.84 0.13", "C -0.02 -2.84 -0.33", "C 1.23 -3.54 -0.18", "H -1.92 -1.11 1.30", "H -1.58 0.89 0.03", "H 0.01 1.82 0.14", "H 1.58 0.92 -0.14", "H 1.57 -0.91 -0.21", "H -0.07 -2.24 -1.27"]}, "notes_on_the_results": {"doubts": ["The top is a crossing of two electronic states, and not a smooth saddle. Other functionals would put that crossing elsewhere, so their single points there are probably too low."]}, "run_times": ["relaxation with r²SCAN+rVV10 in our DFT code (2 atoms): 4 s on 8 vCPUs (AMD EPYC).", "starting structures, relaxed by the learned potential PET-MAD-S 1.6 (72 atoms): 65 s on 4 vCPUs (AMD EPYC).", "r²SCAN+rVV10 relaxations in our DFT code, with searches for lower electronic states, 9 runs (72 to 73 atoms): 57 to 182 s each on 16 vCPUs (AMD EPYC).", "a search for resting places and paths, by the learned potential PET-MAD-S 1.6 (73 atoms): 739 s on 8 vCPUs (AMD EPYC).", "r²SCAN+rVV10 climbing elastic band in our DFT code, with a search for lower electronic states at its top, 4 runs (73 atoms): 476 to 2,340 s each on 16 vCPUs (AMD EPYC).", "single points in our DFT code, with searches for lower electronic states, by r²SCAN+rVV10, rev-vdW-DF2, RPBE, 5 runs (1 to 73 atoms): 37 to 323 s each on 16 vCPUs (AMD EPYC).", "HSE06+rVV10 single point in our DFT code, started from r²SCAN+rVV10's, with searches for lower electronic states, 4 runs (1 to 73 atoms): 18 to 39 s each on one H200.", "single points in our DFT code, with searches for lower electronic states, by r²SCAN+rVV10 (72 atoms): 106 s on 16 vCPUs (AMD EPYC).", "r²SCAN+rVV10 relaxation of the solid metal in our DFT code (1 atoms): 9 s on 8 vCPUs (AMD EPYC)."]}